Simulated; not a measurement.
{"formula": "SrSnS2", "space_group": "P2_1/c", "property": "band gap", "method": {"name": "HSE06, without phonons or spin–orbit coupling, but for the values that name the coupling", "program": "dft", "known_error": "In our tests on 150 semiconductors to which it gave 1 to 4 eV, HSE06 missed the measured gap by 0.3 eV on average, and was up to about 1 eV too narrow in ionic ones."}, "notes": ["HSE06's band edges were sought on its k-mesh, at points where the ground state's bands lie at or near their edges, and where its own levels pointed to a narrower gap. So a place that symmetry doesn't fix is usually taken from those bands, and is only rough.", "The change that spin–orbit coupling makes to the gap is from HSE06 made self-consistent with it.", "Coordinates of k are in the reciprocal axes of the conventional cell."], "structure": {"cell": {"a": 5.94, "b": 11.751, "c": 5.986, "beta": 95.4}, "sites": [["Sr", "4e", 0.0451, 0.1226, 0.2617], ["Sn", "4e", 0.4688, 0.6265, 0.7041], ["S", "4e", 0.097, 0.1236, 0.7663], ["S", "4e", 0.4479, 0.6543, 0.1357]], "relaxed_in": "r²SCAN+rVV10", "starting_structure": "a calculated one from the Open Quantum Materials Database"}, "values": {"band_gap_eV": 1.84, "gap_type": "indirect", "valence_top_at": "near k = (0.49, 0, −0.35)", "conduction_bottom_at": "zone-boundary point k = (0.5, 0, 0)", "least_direct_gap_eV": 2.01, "least_direct_gap_at": "near k = (0.49, 0, −0.35)", "band_gap_with_spin_orbit_eV": 1.82, "least_direct_gap_with_spin_orbit_eV": 1.95}, "ground_state": {"method": "r²SCAN+rVV10", "program": "dft", "energy_above_hull_meV_per_atom": 0, "band_gap_eV": 1.54, "band_gap_with_spin_orbit_eV": 1.52, "magnetic_order": "none"}, "run_times": {"this_property": ["HSE06 single point with band energies, 2 runs (16 atoms): 18 s (8 k-points, bands at 1 k-point) and 33 s (24 k-points, bands at 4 k-points) on 16 vCPUs (AMD EPYC).", "HSE06+SOC single point with band energies (16 atoms, 8 k-points, bands at 1 k-point): 1.9 min on 16 vCPUs (AMD EPYC).", "Together these used 44 vCPU-minutes."]}}